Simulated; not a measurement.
{"formula": "SrNiAl3", "space_group": "Pnma", "property": "orbital make-up of the electronic states", "method": {"name": "r²SCAN, with Löwdin's projections of the states", "program": "our DFT code", "known_error": "In our tests on 61 crystals, our DFT code and VASP agreed within 0.05 eV on a centre and 1 point on a share nine times in ten, but another choice of orbitals often changes a share by 10 to 60% of itself, and typically moves a centre by 0.1 eV, or by 0.3 for an early metal's d and 0.7 for a metal's p."}, "notes": ["Our DFT code projects the states on free atoms' orbitals, made orthogonal by Löwdin's method, and our own script averages over energy, so counts and shares are approximate.", "A shell's centre is the mean energy of the middle 80% of its filled states, over all its element's atoms, and its marks are the means around their 10% and 90% points. Its count includes its share of the bonds, so a formally empty shell has one too.", "Energies are from the Fermi level, and states are counted down to −12 eV, or −17 for Al 3p. A shell may have gaps between its marks, so its centre is a mean and needn't be a level. Weight in a distant band can pull a mark far out, and the centre too.", "Densities of states are of both spins, and are converged to about 5%, except beside narrow peaks and in dips. Those at the Fermi level are averaged over about 0.1 eV, so beside a steep edge they take in its tail.", "The rest of the states lies in shells that aren't named, such as most elements' outer s, or in no orbital, as between the atoms. Most metals' empty p shells aren't projected on, so their neighbours' counts and shares take in part of that weight.", "The empty d shell of Sr is projected on for the shares, and not for the counts.", "The d shell of Sr is wide enough to take in part of the neighbours' states, so its weight at the Fermi level can be too high."], "values": {"filled_shells": {"Ni 3d": {"electrons_per_atom": 8.9, "centre_eV": -2.25, "lower_mark_eV": -3.3, "upper_mark_eV": -1.1}, "Al 3p": {"electrons_per_atom": 2.4, "centre_eV": -2.89, "lower_mark_eV": -6.8, "upper_mark_eV": -0.5}}, "states_at_the_fermi_level_per_eV_per_atom": 0.38, "mean_states_per_eV_per_atom_in_ranges_from_the_fermi_level": {"−1.5 to 0 eV": 0.58, "−0.3 to 0 eV": 0.49, "0 to 0.3 eV": 0.32, "0 to 1.5 eV": 0.32}, "shares_at_the_fermi_level_percent": {"Al 3p": 49, "Sr 4d": 22, "Ni 3d": 16, "the rest": 12}, "states_at_the_fermi_level_per_eV_per_atom_of_its_element": {"Sr 4d": 0.43, "Ni 3d": 0.31, "Al 3p": 0.31}}, "structure": {"cell": {"a": 8.281, "b": 4.129, "c": 11.13}, "sites": [["Sr", "4c", 0.1774, 0.25, 0.0058], ["Ni", "4c", 0.1092, 0.25, 0.3574], ["Al", "4c", 0.0504, 0.25, 0.5813], ["Al", "4c", 0.3568, 0.25, 0.731], ["Al", "4c", 0.3798, 0.25, 0.2679]], "relaxed_in": "r²SCAN", "starting_structure": "a calculated one from the Alexandria database"}, "ground_state": {"method": "r²SCAN", "program": "our DFT code", "energy_above_hull_meV_per_atom": 64, "magnetic_order": "none"}, "notes_on_the_results": {"notes": ["Within 1.5 eV of the Fermi level the density of states, per eV and atom and averaged over about 0.1 eV, is highest (0.71) at −1.35 eV. Within 1.5 eV of the Fermi level it is lowest (0.21) at +1.40 eV."]}, "run_times": {"this_property": ["Our DFT code, r²SCAN single point with density of states, 2 runs (20 atoms, 180 k-points, 768-point k-mesh for the density of states): 54 s to 2.1 min each on 16 vCPUs.", "Of these, the runs added for the analysis of the shells (methods run: r²SCAN) used 34 vCPU-minutes.", "Of these, the runs added for the analysis of the Fermi level (methods run: r²SCAN) used 14 vCPU-minutes.", "A calculation may also rest on runs that weren't added for it."]}}